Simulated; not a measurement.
{"formula": "MnAu4", "space_group": "I4/m", "property": "surface energy and work function", "of": {"face": "(1 2 1)", "termination": "MnAu4, with MnAu4 at 2.36 Å beneath it as cut"}, "method": {"name": "r²SCAN on a slab", "program": "dft", "known_error": "In our r²SCAN tests on four faces of Fe and Ni, work functions were 0.25 to 1.0 eV too low, and Fe's mean surface energy matched measurement; other magnets' are untested."}, "notes": ["The slab was started in the crystal's magnetic order, and no other was tried at the face.", "The surface stress is rough: in our test on one face of a metal, it went from 0.8 to 1.9 N/m with the mesh and the thickness.", "The moments are sizes, for each element's outermost atoms, however deep those lie. Each is within a sphere whose radius is about 0.4 of its atom's shortest bond, so a change in that bond at the face changes the value by that alone.", "The cut breaks 24.9 Au–Au (2.85 to 2.98 Å) and 16.6 Mn–Au (2.86 to 2.92 Å) bonds per nm², for the two new faces together.", "The slab is bare and stoichiometric. A learned potential (PET-OMat) chose its cut and starting positions, from which r²SCAN relaxed it. A reconstruction may have been missed, and no other thickness was tried.", "The values leave out spin–orbit coupling.", "The remaining notes are on the crystal's structure and ground state.", "r²SCAN can give a metal moments that are too large, or that the real one lacks, and can choose the wrong order."], "values": {"surface_energy_J_per_m2": 1.02, "work_function_eV": 4.89, "tensile_surface_stress_averaged_over_directions_N_per_m": 2.6, "outer_atoms_move_out_from_slab_middle_A": {"Au": 0.04, "Mn": -0.08}, "moment_within_spheres_of_topmost_atoms_μB": {"Mn": 4.4}, "their_moment_within_spheres_in_the_crystal_μB": {"Mn": 4.29}}, "structure": {"cell": {"a": 6.517, "c": 4.015}, "sites": [["Mn", "2a", 0, 0, 0], ["Au", "8h", 0.2044, 0.3982, 0]], "relaxed_in": "r²SCAN", "starting_structure": "a calculated one from the Materials Project", "slab": {"atoms": 25, "thickness_A": 11.8, "surface_cell": {"a": 5.03, "b": 7.58, "gamma": 71.5}}}, "ground_state": {"method": "r²SCAN", "program": "dft", "energy_above_hull_meV_per_atom": 0, "magnetic_order": "ferromagnetic"}, "run_times": {"this_property": ["The learned potential PET-OMat, first guess at the structure, which DFT may not use (5 atoms): 7 s on 4 vCPUs (AMD EPYC).", "The learned potential PET-OMat, screening and relaxations of candidate slabs, 3 runs (at most 96 atoms): from 26 s (1 face) to 89 s (15 faces) on 16 vCPUs, summing to 2.6 min.", "r²SCAN relaxation in a fixed cell, 5 runs (spin-polarised, cell with vacuum, 4 steps): from 30 s (15 atoms, 81 k-points) to 4.6 min (20 atoms, 64 k-points) on 16 vCPUs (AMD EPYC), summing to 9.7 min.", "r²SCAN single point, 8 runs (spin-polarised): from 43 s (5 atoms, 2,464 k-points) to 2.5 min (20 atoms, 121 k-points, cell with vacuum) on 16 vCPUs (AMD EPYC), summing to 12 min.", "Together these used 6.4 vCPU-hours.", "These runs were for 5 cuts of its faces together."]}}